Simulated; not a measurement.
{"formula": "NaPa(AsO4)2", "space_group": "I-4m2", "property": "orbital make-up of the electronic states", "method": {"name": "r²SCAN, with Löwdin's projections of the states", "program": "our DFT code", "known_error": "In our tests on 61 crystals, our DFT code and VASP agreed within 0.05 eV on a centre and 1 point on a share nine times in ten, but another choice of orbitals often changes a share by 10 to 60% of itself, and typically moves a centre by 0.1 eV, or by 0.3 for an early metal's d and 0.7 for a metal's p."}, "notes": ["Our DFT code projects the states on free atoms' orbitals, made orthogonal by Löwdin's method, and our own script averages over energy, so counts and shares are approximate.", "A shell's centre is the mean energy of the middle 80% of its filled states, over all its element's atoms, and its marks are the means around their 10% and 90% points. Its count includes its share of the bonds, so a formally empty shell has one too.", "What a shell has below the lowest energy that is counted, as in the 2s bands of N, O and F, is left out, so its count can be short.", "Energies are from the valence-band top, and states are counted down to −12 eV, or −17 for As 4s. A shell may have gaps between its marks, so its centre is a mean and needn't be a level. Weight in a distant band can pull a mark far out, and the centre too.", "In reality the 5f states of Pa are much changed by spin–orbit coupling and by correlation, which are left out, so their figures are only a rough guide.", "The shares of the highest filled and the lowest empty state are means over any states that are degenerate with them. Those within 0.3 eV can differ, since a flatter band nearby can outweigh that state.", "The rest of the states lies in shells that aren't named, such as most elements' outer s, or in no orbital, as between the atoms. Most metals' empty p shells aren't projected on, so their neighbours' counts and shares take in part of that weight.", "The d shell of Pa is wide enough to take in part of the neighbours' states, so its weight in the filled states can be too high.", "The remaining notes are on the crystal's structure and ground state.", "Few compounds of Pa have been made, so a missing competing phase is likelier than usual.", "Where empty 5f levels set the gap, that in r²SCAN can be far narrower than a hybrid functional's, and we haven't tested it against measurement.", "With spin–orbit coupling a gap in r²SCAN is usually too narrow, so it needn't be nearer the real one than the gap without."], "values": {"filled_shells": {"Pa 6d": {"electrons_per_atom": 1.5, "centre_eV": -3.43, "lower_mark_eV": -6.3, "upper_mark_eV": -1.5}, "Pa 5f": {"electrons_per_atom": 1.4, "centre_eV": -1.9, "lower_mark_eV": -4.7, "upper_mark_eV": -0.5}, "As 4s": {"electrons_per_atom": 0.6, "centre_eV": -7.9, "lower_mark_eV": -12.3, "upper_mark_eV": -7.0}, "As 4p": {"electrons_per_atom": 1.1, "centre_eV": -4.4, "lower_mark_eV": -5.3, "upper_mark_eV": -2.8}, "O 2p": {"electrons_per_atom": 4.8, "centre_eV": -2.0, "lower_mark_eV": -5.2, "upper_mark_eV": -0.4}}, "shares_within_0.3_eV_of_the_valence_band_top_percent": {"O 2p": 96, "Pa 5f": 2, "the rest": 1}, "shares_within_0.3_eV_of_the_conduction_band_bottom_percent": {"Pa 5f": 88, "O 2p": 7, "As 4s": 1, "As 4p": 1, "Pa 6d": 1, "the rest": 3}, "shares_of_the_highest_filled_state_percent": {"O 2p": 99, "Pa 5f": 1, "the rest": 1}, "shares_of_the_lowest_empty_state_percent": {"Pa 5f": 86, "O 2p": 4, "As 4s": 4, "As 4p": 1, "the rest": 5}}, "structure": {"cell": {"a": 7.062, "c": 6.266}, "sites": [["Na", "2a", 0, 0, 0], ["Pa", "2c", 0, 0.5, 0.25], ["As", "2b", 0, 0, 0.5], ["As", "2d", 0, 0.5, 0.75], ["O", "8i", 0.191, 0, 0.6615], ["O", "8i", 0.3216, 0, 0.0699]], "relaxed_in": "r²SCAN", "starting_structure": "a calculated one from the Alexandria database"}, "ground_state": {"method": "r²SCAN", "program": "our DFT code", "energy_above_hull_meV_per_atom": 0, "magnetic_order": "none"}, "run_times": {"this_property": ["Our DFT code, r²SCAN single point with density of states (12 atoms, 6×6×6 k-mesh, 12×12×12 k-mesh for the density of states): 21 s on 16 vCPUs (AMD EPYC)."]}}